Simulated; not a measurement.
{"formula": "CsPO3", "space_group": "P2_1/c", "property": "spin–orbit splittings at the band edges", "method": {"name": "r²SCAN with spin–orbit coupling", "program": "dft", "known_error": "In our tests on 11 semiconductors with no atom heavier than tellurium, r²SCAN's split-off energies were typically 5% under the measured ones (in Carrier and Wei, arXiv:cond-mat/0403409), while its gaps are usually too narrow, and its spin splittings have had only one test against measurement (Sakano et al., arXiv:1205.3005)."}, "notes": ["The bands, and so the gap, were made self-consistent with spin–orbit coupling, with no atom moved.", "The crystal has an inversion, which with time reversal keeps every level twofold, so no band's spins are split.", "Coordinates of k are in the reciprocal axes of the conventional cell.", "The remaining notes are on the crystal's structure and ground state.", "The gap in r²SCAN is typically 20 to 30% too narrow, by our tests."], "structure": {"cell": {"a": 6.834, "b": 4.321, "c": 13.814, "beta": 113.68}, "sites": [["Cs", "4e", 0.184, 0.1333, 0.4093], ["P", "4e", 0.3692, 0.5032, 0.6821], ["O", "4e", 0.1682, 0.1394, 0.1787], ["O", "4e", 0.3757, 0.6472, 0.5857], ["O", "4e", 0.4388, 0.748, 0.2779]], "relaxed_in": "r²SCAN", "starting_structure": "a calculated one from the Materials Project"}, "values": {"r²SCAN_gap_without_the_coupling_eV": 6.08, "r²SCAN_gap_with_the_coupling_eV": 6.08, "valence_top_at": "near k = (0.29, 0, −0.37)", "conduction_bottom_at": "Γ", "valence_spin_splitting_meV": 0, "valence_spin_splitting_coefficient_α_eV_Å": 0, "conduction_spin_splitting_meV": 0, "conduction_spin_splitting_coefficient_α_eV_Å": 0}, "ground_state": {"method": "r²SCAN", "program": "dft", "energy_above_hull_meV_per_atom": 0, "magnetic_order": "none"}, "notes_on_the_results": {"notes": ["Without the coupling, neither edge is a threefold level that lies clear of the other bands, so no split-off energy is given."]}, "run_times": {"this_property": ["r²SCAN+SOC single point with band energies (20 atoms, 30 k-points, with a search for the band edges over many further k-points): 36 s on 16 vCPUs (Intel Xeon)."]}}